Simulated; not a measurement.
{"film": "amorphous In–Zn oxide (In:Zn = 5:1)", "defect": "one H in an oxygen vacancy", "method": "Plane-wave PAW DFT in VASP 6.6.1, with the potentials In_d, Ga_d_GW, Zn, O and H, at 450 eV, in a periodic amorphous cell of about 72 metal atoms, made self-consistent at the one k-point (¼, ¼, ¼). Each run begins with a rough one in PBEsol, which in a charged cell gives a BRMIX warning, as it starts from neutral atoms. Every run is a single point at a structure that r²SCAN relaxed in our DFT code, in a cell that a learned potential had quenched. A defect's structure is a minimum from a search about one site. It needn't be the lowest there, nor its charge the stable one. The cell has one defect for about 100 O, and a uniform background cancels any charge. Its O are matched to the perfect film's by the least movement, which also names any vacant site, and a distance from the defect is from the nearest of that site and its H. r²SCAN and LAK are meta-GGAs, and HSE06 is a screened hybrid. A quadrupole coupling, as NMR sees it, is C_Q = eQV_zz/h, where V_zz is the largest principal value in size of the electric field gradient at the nucleus, with the atoms at rest and no spin. η is that tensor's asymmetry, from 0 to 1, and near 1 the sign of C_Q means little. Q is 2.85783 for ²H, −25.58 for ¹⁷O, 772 for ¹¹⁵In, 107 for ⁷¹Ga and 122 for ⁶⁷Zn, in mb (Pyykkö, Mol. Phys. 116, 1328, 2018), the last good to 8%. The cores are frozen, so their polarisation is left out. The atoms described are any H, any hydroxyl's O, the nearest metal to any H on metal and, where electrons are trapped, the nearby metal or pair of metals whose spheres gain most s electrons in r²SCAN. Beside an H, those must also match the metals that hold the electrons in our DFT code. If that leaves no O or no metal, the most changed one is added, which is that within 4 Å whose 1s level the defect moves most, up or down. In, Ga and Zn count as bonded to O within 2.65, 2.35 and 2.5 Å, and to H within 2.45, 2.2 and 2.25, and H to O within 1.3.", "film's_making": "The film is modelled by 7 cubic, periodic and stoichiometric cells of 174 atoms, with no surface and no hydrogen of their own. A learned potential cooled each from a melt, at 30 K/ps from 1,900 to 700 K, at no pressure. Most compositions were cooled more slowly, but those like this one then tend to crystallise. 1 more of this film's cells was dropped for beginning to crystallise. r²SCAN relaxed the cells to zero pressure, though a cube keeps a shear stress of about 1 GPa, and aged them: it put a vacancy (neutral, and +2) or a proton at each O, or a hydride beside each metal atom, relaxed, undid that and relaxed again, and kept any form that was over 0.04 eV lower with no O–O or metal–metal bond. A wider search can still find lower ones. A sputtered or ALD film isn't made so, and its structure may differ.", "known_errors": "Against PySCF's r²SCAN with all electrons in 11 small molecules, the gradients at In, Ga and Zn were on average 10 to 12% too small with the usual potentials, and 2 to 4% with semicore ones, which free the next s and p shells. With either they were about 4% too small at O, and 3% too large at H. In four cells of amorphous InGaZnO₄, semicore potentials raised In's by 10%, Ga's by 9% and Zn's by 4%. No value here is corrected for that. In five defects' cells with the usual potentials, a cutoff of 600 eV or four k-points moved an element's in r²SCAN by under 1% on average. No larger cell was tried, and no second code has repeated a film.", "lab_check": "Against seven measured couplings of Zn, Ga and O in crystalline oxides and hydroxides, r²SCAN's median miss was 20%, which misses our bar of 15%, LAK's 20% and HSE06's 18%. r²SCAN's were 20 to 26% too small at three Ga, 43% at the one Zn, and up to 17% too large at three O. With semicore potentials, which we tried afterwards, its median miss was 18%. We found none at In or H, or in a film.", "series": "Quadrupole couplings: single H atoms in oxygen vacancies in amorphous In–Zn oxide (In:Zn = 5:1)", "cell": {"name": "cell 4, site 123", "atoms_with_no_defect": "In60 Zn12 O102", "side_Å": 13.25, "film's_density_g/cm³": 6.63}, "charge": "+1", "hydrogen_is": "H on metal", "metals_about_the_vacant_site_in_the_perfect_film": "In4", "atoms_within_4_Å_of_the_defect_or_described_below,_by_their_numbers_in_this_cell,_xyz_in_Å": "the vacant site: 0.00 0.26 0.12; H 173: 0.00 0.00 0.00; In 47: -0.92 -0.28 -1.77; In 34: 1.51 -0.29 1.47; In 53: -0.52 2.29 0.83; In 58: -1.83 -0.86 1.29; O 77: -1.72 1.69 -0.85; O 138: 1.28 1.70 1.80; O 156: -1.37 0.95 2.33; O 88: 0.30 -1.88 1.90; O 85: 2.66 -0.80 -0.17; O 134: -2.46 -1.17 -0.64; O 86: 0.16 -2.02 -2.24; O 164: 0.14 1.08 -3.07; O 153: 0.53 3.51 -0.77; In 45: 2.21 -2.22 -1.66; In 30: -0.84 2.89 -2.44; O 106: 2.89 -0.36 -2.71", "about_this_form": ["The film doesn't go back once this defect is undone, so its changes include a lasting rearrangement."], "nuclei": [{"nucleus": "²H of atom 173", "is": "an H on metal", "neighbours_(and_how_many_O_each_metal_has)": "In at 2.02 Å (5 O), In at 2.13 Å (4 O), In at 2.40 Å (5 O); nearest O at 2.56 and 2.69 Å", "C_Q_MHz": {"r²SCAN": 0.034, "LAK": 0.036, "HSE06": 0.035}, "η": {"r²SCAN": 0.08, "LAK": 0.09, "HSE06": 0.08}}, {"nucleus": "¹⁷O of atom 77", "is": "the most changed O within 4 Å", "neighbours_(and_how_many_O_each_metal_has)": "In at 2.15 Å (6 O), In at 2.16 Å (5 O), In at 2.18 Å (6 O), In at 2.31 Å (5 O)", "from_the_defect_Å": 2.44, "in_the_perfect_film": "In at 2.10 Å (6 O), In at 2.15 Å (5 O), In at 2.15 Å (6 O), In at 2.34 Å (6 O)", "moved_from_there_Å": 0.19, "in_the_perfect_film_in_r²SCAN": {"C_Q_MHz": 2.47, "η": 0.36}, "C_Q_MHz": {"r²SCAN": 2.3, "LAK": 2.19, "HSE06": 2.42}, "η": {"r²SCAN": 0.33, "LAK": 0.36, "HSE06": 0.3}}, {"nucleus": "¹¹⁵In of atom 47", "is": "the nearest metal to an H on metal", "neighbours": "O at 2.10, 2.11, 2.16, 2.25 and 2.31 Å; H at 2.02 Å; nearest metal In at 3.23 Å", "from_the_defect_Å": 2.02, "in_the_perfect_film": "O at 2.12, 2.12, 2.16, 2.17, 2.27 and 2.34 Å; nearest metal In at 3.19 Å", "moved_from_there_Å": 0.04, "in_the_perfect_film_in_r²SCAN": {"C_Q_MHz": -128, "η": 0.99}, "C_Q_MHz": {"r²SCAN": 151, "LAK": 151, "HSE06": 160}, "η": {"r²SCAN": 0.77, "LAK": 0.76, "HSE06": 0.77}}], "other_atoms_within_4_Å": {"columns": "the atom (and its neighbours), its distance from the defect in Å, C_Q in MHz in the perfect film in r²SCAN, the same here in r²SCAN, LAK and HSE06, and η here in r²SCAN", "rows": ["In 34 (4 O and 1 H, was 5 O) 2.10 -102 204 204 217 0.84", "In 53 (5 O) 2.20 306 211 209 222 0.30", "In 58 (5 O and 1 H, was 5 O) 2.40 325 368 365 390 0.87", "O 138 (In3) 2.55 4.93 5.60 5.19 5.89 0.62", "O 156 (In4) 2.68 2.07 2.68 2.54 2.79 0.52", "O 88 (In4) 2.69 1.93 -2.35 -2.11 -2.56 0.55", "O 85 (In3Zn) 2.79 1.88 2.83 2.60 3.07 0.32", "O 134 (In3) 2.80 5.87 6.19 5.77 6.49 0.30", "O 86 (In4) 3.02 2.10 2.17 1.96 2.38 0.46", "O 164 (In3Zn) 3.26 -3.04 -3.24 -3.04 -3.45 0.58", "O 153 (In4) 3.40 2.66 2.54 2.45 2.63 0.48", "In 45 (6 O) 3.54 82 -89 -89 -94 0.93", "In 30 (6 O) 3.77 169 140 138 147 0.86", "O 106 (In3Zn) 3.97 2.71 3.01 2.89 3.04 0.11"]}, "run_times": ["r²SCAN ground state, with core levels and field gradients, in VASP, 2 runs (174 atoms): 451 to 573 s each on 16 vCPUs (Intel Xeon).", "LAK ground state, with core levels and field gradients, in VASP (174 atoms): 653 s on 16 vCPUs (AMD EPYC).", "HSE06 ground state, with core levels and field gradients, in VASP (174 atoms): 3,867 s on 16 vCPUs (AMD EPYC)."]}